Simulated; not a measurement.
{"step": "cyclo[C(CCH3)CHCH(O)CHCH]* + O* → cyclo[C(CCH2)CHCH(O)CHCH]* + OH*", "face": "Ru(10-11)", "about": "Part of a network of reactions for the thermal atomic layer deposition of Ru on itself. The slab was cut from the crystal at rev-vdW-DF2's lattice (a = 2.711, c = 4.276 Å), and is 6.5 Å thick, with its lowest 50% of atoms held. In rev-vdW-DF2 its surface energy is 10% above that of the lowest face that was tried, (0001). In rev-vdW-DF2's tests of this slab with Cl, CO and an adatom, a finer k-mesh than the energies' moved an energy of adsorption by up to 0.02 eV (1.0%), a wider cell (where the site was the same) by 0.008 eV (0.4%), and more held layers by 0.09 eV (4.8%), where the percentages are of those energies' mean size.", "method": "Plane-wave PAW DFT in our DFT code. rev-vdW-DF2 made the structures and vibrations, from starts that learned potentials proposed, and r²SCAN+rVV10, optB88-vdW and RPBE are single points on those structures. optB88-vdW is close kin to rev-vdW-DF2, so their agreement shows little, and RPBE has no dispersion, so it binds large fragments too weakly. A star marks what is adsorbed. Each fragment is alone in its cell on a clean face, where a film that grows is crowded and rough. Energies are electronic, with no zero-point energy unless they say so. The slab is Ru56, with its lowest 28 atoms held, in a cell of 0.93 nm² by 22.5 Å, with a dipole correction. Its k-mesh is 2×2 shifted for structures and 3×3 for energies, which are extrapolated from a Gaussian smearing of 0.2 eV. Each energy had a search for lower electronic states. rev-vdW-DF2's also tested for a magnet, and the other methods have spin only where it found one. Wavenumbers are with the slab held still, so by the reduced mass the stretch of a bond to one of its atoms is too low, by up to about half where that atom is much the lighter. Reactants and products are each at their lowest found, and apart, from runs that aren't among those timed here. Atoms count as bonded within 1.22 times the sum of their covalent radii plus 0.1 Å, and hollows of different stacking aren't told apart.", "search": "The learned potential PET-MAD began 18 scans and 40 guesses with the bonds half made, and refined the lowest, which it also tried at 24 other places. Another learned potential climbed from 32 copies of the lowest tops. DFT tried 4 of the lowest paths, and a lower one may exist. Moves between sites and conformers are taken to be faster than the step. One calculator jumped between all these structures, which is the likely cause of any warning on its trajectory's energy.", "known_errors": ["Against 15 barriers of small molecules on Ru, Rh, Ir and NiAl, derived from measurements (three are those of functionals that match molecular beams, one of them RPBE), the mean absolute error was 0.41 eV (46% of the mean size) in rev-vdW-DF2, 0.50 (55%) in r²SCAN+rVV10, 0.35 (39%) in optB88-vdW and 0.16 (18%) in RPBE. On average rev-vdW-DF2 put the 7 from the gas 0.56 eV (77%) too low, the 5 splittings on the surface 0.29 eV (31%) too low and the 3 recombinations 0.28 eV (22%) too high. In rev-vdW-DF2, 29 differences between them of over 0.2 eV (0.87 on average) were 58% off, and 86% had the right sign. So rev-vdW-DF2 missed our pass mark (0.2 eV and 25%, with differences under 50% off and 85% right in sign). RPBE met it. Trends between faces are barely tested. No measured case had a halogen, a precursor or a large ligand, or was on Mo or a silicide.", "A random 162 steps were searched again on PET-MAD alone, about three times as hard and from another seed. In rev-vdW-DF2 its top was over 0.1 eV lower (about 14% of a typical barrier) in 24, and that much higher in 11. Only 10 of the lower ones were converged saddles that lead to the products, and those were at most 0.5 eV lower.", "As a test of the program alone, VASP made r²SCAN+rVV10 single points on the same structures for 1099 steps of smaller fragments without spin. Its barriers differed from our DFT code's by a mean 0.004 eV (0.6% of their mean size), and by at most 0.03."], "outcome": "The top is a saddle that was converged on DFT's forces, with a negative curvature along its mode. DFT relaxations from its two sides gave the structures before and after it. Those could stop at 0.05 eV/Å, so either may be a shelf and no true minimum.", "top_above_the_reactants_eV": {"rev-vdW-DF2": 1.34, "r²SCAN+rVV10": 1.38, "optB88-vdW": 1.4, "RPBE": 1.51, "range": "0.17 eV, 12% of their mean size (0.06 eV without RPBE)"}, "reaction_energy_eV": {"rev-vdW-DF2": 0.25, "r²SCAN+rVV10": 0.14, "optB88-vdW": 0.32, "RPBE": 0.47, "range": "0.33 eV, 112% of their mean size (0.18 eV without RPBE)", "signs": "agree"}, "rates": {"about": "By transition-state theory, at kT/h over the highest in free energy of the top and the two sides, with no tunnelling, diffusion or count of equivalent paths. Where two fragments meet, a constant is per site, and is to be multiplied by both coverages. The adsorbate's atoms vibrate harmonically on a rigid slab, with imaginary modes and those under 50 cm⁻¹ raised to that, which understates the entropy of what is loosely bound.", "°C": [200, 300, 400], "forward": {"rev-vdW-DF2_zero_point_change_to_the_top_eV": -0.12, "rev-vdW-DF2_prefactor_over_the_top_at_300_°C_per_s": "2.0e+12", "log10_rate_constant_per_s": {"rev-vdW-DF2": [-0.7, 1.6, 3.2], "r²SCAN+rVV10": [-1.1, 1.2, 2.9], "optB88-vdW": [-1.4, 1.0, 2.7], "RPBE": [-2.6, 0.1, 1.9], "range": [1.9, 1.5, 1.3], "range_without_RPBE": [0.7, 0.6, 0.5]}}, "backward": {"rev-vdW-DF2_zero_point_change_to_the_top_eV": -0.1, "rev-vdW-DF2_prefactor_over_the_top_at_300_°C_per_s": "3.4e+12", "log10_rate_constant_per_s": {"rev-vdW-DF2": [2.0, 3.9, 5.2], "r²SCAN+rVV10": [0.3, 2.5, 4.0], "optB88-vdW": [2.0, 3.9, 5.2], "RPBE": [2.5, 4.2, 5.5], "range": [2.2, 1.7, 1.5], "range_without_RPBE": [1.7, 1.4, 1.2]}}}, "in_rev-vdW-DF2": {"apart": {"cyclo[C(CCH3)CHCH(O)CHCH]*": "C to 2 Ru; C to 1 Ru (×4); O to 2 Ru", "O*": "O to 3 Ru", "cyclo[C(CCH2)CHCH(O)CHCH]*": "C to 2 Ru (×2); C to 1 Ru (×4); O to 2 Ru", "OH*": "O to 3 Ru"}, "along_the_path": {"before": {"eV_against_the_top_on_the_structures_mesh": -0.87, "parting_C1–H2_Å": 1.18, "forming_H2–O16_Å": 2.63, "bonded": "C to 1 Ru (×4); H to 1 Ru; C to 2 Ru (×2); O to 2 Ru; O to 3 Ru"}, "top": {"eV_against_the_top_on_the_structures_mesh": 0.0, "parting_C1–H2_Å": 1.43, "forming_H2–O16_Å": 1.36, "bonded": "C to 1 Ru (×4); H to 1 Ru; C to 2 Ru (×2); O to 2 Ru (×2)"}, "after": {"eV_against_the_top_on_the_structures_mesh": -0.65, "parting_C1–H2_Å": 2.29, "forming_H2–O16_Å": 0.98, "bonded": "C to 1 Ru (×5); C to 2 Ru; O to 2 Ru (×2)"}}, "at_the_top": {"bonds_to_the_slab_Å": {"C1–Ru(s)": [2.29], "H2–Ru(s)": [1.98], "C5–Ru(s)": [2.06, 2.1], "C6–Ru(s)": [2.41, 2.52], "C7–Ru(s)": [2.15], "C9–Ru(s)": [2.17], "O13–Ru(s)": [2.06, 2.13], "C14–Ru(s)": [2.14], "O16–Ru(s)": [2.02, 2.02]}, "own_bonds_Å": {"C1–C5": 1.47, "C5–C6": 1.46, "C6–C7": 1.47, "C7–C9": 1.47, "C9–C11": 1.53, "C11–O13": 1.46, "C6–C14": 1.46, "C11–C14": 1.52}, "bader_charge_e": -1.85, "bader_charges_e": {"C1": -0.2, "C5": -0.28, "C6": -0.09, "C7": -0.14, "C9": -0.15, "C11": 0.44, "O13": -0.94, "C14": -0.14, "O16": -0.9}, "work_function_eV": {"clean": 5.2, "with_it": 4.4}, "d_band_centre_of_the_bonded_atoms_when_clean_eV": -1.38, "largest_move_of_a_slab_atom_Å": 0.19, "wavenumbers_cm-1": "1454i 154 173 183 250 252 296 328 352 385 405 419 453 500 517 548 567 602 635 664 706 756 812 858 865 870 886 895 959 991 1017 1064 1137 1159 1177 1226 1242 1247 1276 1328 1349 1399 2880 2937 3019 3026 3039 3053", "structure_Å": "C1 0.00 0.00 2.25; H2 -0.44 -1.25 1.70; H3 -0.99 0.37 2.53; H4 0.52 -0.50 3.08; C5 0.84 0.93 1.48; C6 2.29 0.97 1.68; C7 3.15 -0.22 1.86; H8 2.76 -1.11 2.35; C9 4.51 0.29 2.09; H10 5.22 -0.32 2.66; C11 4.45 1.78 2.39; H12 4.63 2.08 3.44; O13 5.54 2.32 1.58; C14 3.06 2.18 1.89; H15 2.57 3.05 2.33; O16 -1.00 -2.46 1.43; Ru(s) 0.30 -0.48 0.03; Ru(s) 0.26 2.30 0.07; Ru(s) 2.95 -0.50 -0.26; Ru(s) 2.95 2.25 -0.24; Ru(s) 5.29 0.80 0.12; Ru(s) 5.21 3.64 0.04; Ru(s) -1.93 -1.86 -0.26; Ru(s) 0.28 -3.19 0.05"}}, "run_times": ["a search for a fragment's poses with the learned potential PET-MAD (71 atoms): 681 s on 16 vCPUs (Intel Xeon).", "a search for a step's saddles with the learned potential PET-MAD (72 atoms): 963 s on 16 vCPUs (AMD EPYC).", "rev-vdW-DF2 search for a saddle and its ends in our DFT code, with the learned potential PET-MAD choosing the steps, 2 runs (72 atoms): 344 to 2,401 s each on 16 vCPUs (AMD EPYC, Intel Xeon).", "rev-vdW-DF2 relaxation of a slab in our DFT code (56 atoms): 27 s on 16 vCPUs (AMD EPYC).", "rev-vdW-DF2 single point on a slab in our DFT code, with a search for lower electronic states, 3 runs (56 to 72 atoms): 19 to 359 s each on 16 vCPUs (AMD EPYC, Intel Xeon).", "r²SCAN+rVV10 single point on a slab in our DFT code, with a search for lower electronic states, 2 runs (56 to 72 atoms): 134 to 332 s each on 16 vCPUs (AMD EPYC, Intel Xeon).", "optB88-vdW single point on a slab in our DFT code, with a search for lower electronic states, 2 runs (56 to 72 atoms): 45 to 52 s each on 16 vCPUs (AMD EPYC).", "RPBE single point on a slab in our DFT code, with a search for lower electronic states, 2 runs (56 to 72 atoms): 31 to 65 s each on 16 vCPUs (AMD EPYC, Intel Xeon).", "searches for saddles and their ends with a learned potential, and not DFT (72 atoms): 12 s on one shared H100.", "rev-vdW-DF2 force constants of an adsorbate by finite differences in our DFT code, 3 runs (72 atoms): 527 to 579 s each on 16 vCPUs (AMD EPYC, Intel Xeon)."]}